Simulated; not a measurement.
{"series": "Hf0.5Zr0.5O2 with n Ca on cation sites and n anion vacancies, in a cell of 32 formula units, as a (111) film at 0% strain", "what_changes": "the number n", "about": "These values are gathered from the members' own records, and the series may have further members that aren't given here. A pair of members is compared in the methods that have both. The methods disagree on it if two put it in opposite orders, each by more than any stated margin, and it's otherwise too close to tell if one is within that margin. Signs are counted likewise. A percentage is null where the mean size is within the margin. Agreement between methods doesn't show that they're right.", "quantities": [{"quantity": "the monoclinic (P2₁/c) phase's energy over that of the polar phase in the film's named orientation, in meV per formula unit", "methods_and_checks": ["DFT, from structures that the learned potential PET-MAD proposed. Each semilocal functional has its own relaxations, and any other method is a single point on those of r²SCAN+rVV10. A film is a bulk cell, strained from its own composition's stress-free polar phase. This phase takes its lowest orientation on that plane in r²SCAN+rVV10, while the polar one that it's set against isn't turned. The other methods mostly keep that orientation, which needn't be their lowest. The nearest checks against measurements follow, for r²SCAN+rVV10. The tetragonal phase's energy over the monoclinic's at 0 K, against the heats of that change in hot HfO2 and ZrO2: 28% too high on 2 values (mark 30%); the change is 98% off. This missed our marks. Whether the dopants with which one lab found a high remanent polarisation (Y, La, Sr, Ba, Nd, Sm and Er) favour polar over monoclinic HfO2, at 6.25%, more than those with a low one (Al, Ga, In, Mg, Co and Ni): 42 of 42 pairs go the right way. This met our marks. The order within either group wasn't tested. Which way HfO2's phases move with more Y, Sr, Ba, Mg or Ce, against experiment: 5 of 6 go the right way. This met our marks. The wrong one is Mg's."], "members": [{"member": "n = 0 (Hf16Zr16O64)", "note": "Its own record lists a doubt. The cell that is listed as the monoclinic phase is strongly distorted, and lies 31% of the way to the tetragonal phase.", "r²SCAN": 26.6, "PBEsol": 36.9, "LDA": 59.2, "HSE06": 13.2}, {"member": "n = 1 (Zr16Hf15CaO63)", "note": "Its own record lists a doubt. The cell that is listed as the monoclinic phase is strongly distorted, and lies 38% of the way to the tetragonal phase. In LDA, the monoclinic phase relaxed to a structure nearer to the polar phase.", "r²SCAN": 30.5, "PBEsol": 40.0, "HSE06": 19.0}, {"member": "n = 2 (Hf15Zr15Ca2O62)", "note": "Its own record lists a doubt. The cell that is listed as the monoclinic phase is strongly distorted, and lies 33% of the way to the polar phase. In LDA, the monoclinic phase relaxed to a structure nearer to the tetragonal phase.", "r²SCAN": 37.8, "PBEsol": 45.3, "HSE06": 25.9}]}, {"quantity": "the tetragonal (P4₂/nmc) phase's energy over that of the polar phase in the film's named orientation, in meV per formula unit", "methods_and_checks": ["DFT, from structures that the learned potential PET-MAD proposed. Each semilocal functional has its own relaxations, and any other method is a single point on those of r²SCAN+rVV10. A film is a bulk cell, strained from its own composition's stress-free polar phase. This phase takes its lowest orientation on that plane in r²SCAN+rVV10, while the polar one that it's set against isn't turned. The other methods mostly keep that orientation, which needn't be their lowest. The nearest checks against measurements follow, for r²SCAN+rVV10. The tetragonal phase's energy over the monoclinic's at 0 K, against the heats of that change in hot HfO2 and ZrO2: 28% too high on 2 values (mark 30%); the change is 98% off. This missed our marks. Whether the dopants with which one lab found a high remanent polarisation (Y, La, Sr, Ba, Nd, Sm and Er) favour polar over monoclinic HfO2, at 6.25%, more than those with a low one (Al, Ga, In, Mg, Co and Ni): 42 of 42 pairs go the right way. This met our marks. The order within either group wasn't tested. Which way HfO2's phases move with more Y, Sr, Ba, Mg or Ce, against experiment: 5 of 6 go the right way. This met our marks. The wrong one is Mg's."], "members": [{"member": "n = 0 (Hf16Zr16O64)", "r²SCAN+rVV10": 54.5, "r²SCAN": 56.8, "PBEsol": 51.3, "LDA": 40.9, "HSE06": 54.7}, {"member": "n = 1 (Zr16Hf15CaO63)", "r²SCAN+rVV10": 36.6, "r²SCAN": 40.2, "PBEsol": 34.8, "LDA": 22.1, "HSE06": 38.6}, {"member": "n = 2 (Hf15Zr15Ca2O62)", "note": "Its own record lists a doubt. The cell that is listed as tetragonal is so only on average. It has distorted with the cell's own period, and only 53% of the Hf and Zr that could have eight bonds keep them. An undistorted tetragonal phase would lie higher.", "r²SCAN": -11.8, "PBEsol": -14.3, "LDA": -24.7, "HSE06": -13.9}]}, {"quantity": "the best-oriented polar phase's energy over that of the polar phase in the film's named orientation, in meV per formula unit", "methods_and_checks": ["DFT, from structures that the learned potential PET-MAD proposed. Each semilocal functional has its own relaxations, and any other method is a single point on those of r²SCAN+rVV10. A film is a bulk cell, strained from its own composition's stress-free polar phase. This phase takes its lowest orientation on that plane in r²SCAN+rVV10, while the polar one that it's set against isn't turned. The other methods mostly keep that orientation, which needn't be their lowest. The nearest checks against measurements follow, for r²SCAN+rVV10. The tetragonal phase's energy over the monoclinic's at 0 K, against the heats of that change in hot HfO2 and ZrO2: 28% too high on 2 values (mark 30%); the change is 98% off. This missed our marks. Whether the dopants with which one lab found a high remanent polarisation (Y, La, Sr, Ba, Nd, Sm and Er) favour polar over monoclinic HfO2, at 6.25%, more than those with a low one (Al, Ga, In, Mg, Co and Ni): 42 of 42 pairs go the right way. This met our marks. The order within either group wasn't tested. Which way HfO2's phases move with more Y, Sr, Ba, Mg or Ce, against experiment: 5 of 6 go the right way. This met our marks. The wrong one is Mg's."], "members": [{"member": "n = 0 (Hf16Zr16O64)", "r²SCAN+rVV10": 0.0, "r²SCAN": 0.0, "PBEsol": 0.0, "LDA": 0.0, "HSE06": 0.0}, {"member": "n = 1 (Zr16Hf15CaO63)", "r²SCAN+rVV10": 0.0, "r²SCAN": 0.0, "PBEsol": 0.0, "LDA": 0.0, "HSE06": 0.0}, {"member": "n = 2 (Hf15Zr15Ca2O62)", "r²SCAN+rVV10": 0.0, "r²SCAN": 0.0, "PBEsol": 0.0, "LDA": 0.0, "HSE06": 0.0}], "agreement": {"margin": 2.0, "all methods": {"on_each_member's_sign": {"agree": 0, "disagree": 0, "too_close_to_tell": 3}, "on_each_pair's_order": {"agree": 0, "disagree": 0, "too_close_to_tell": 3}}, "r²SCAN against r²SCAN+rVV10": {"on_each_member's_sign": {"agree": 0, "disagree": 0, "too_close_to_tell": 3}, "on_each_pair's_order": {"agree": 0, "disagree": 0, "too_close_to_tell": 3}, "mean_difference": 0.0, "mean_absolute_difference_as_percent_of_the_mean_size": null, "mean_absolute_difference_in_changes_between_members_as_percent_of_their_mean_size": null}, "PBEsol against r²SCAN+rVV10": {"on_each_member's_sign": {"agree": 0, "disagree": 0, "too_close_to_tell": 3}, "on_each_pair's_order": {"agree": 0, "disagree": 0, "too_close_to_tell": 3}, "mean_difference": 0.0, "mean_absolute_difference_as_percent_of_the_mean_size": null, "mean_absolute_difference_in_changes_between_members_as_percent_of_their_mean_size": null}, "LDA against r²SCAN+rVV10": {"on_each_member's_sign": {"agree": 0, "disagree": 0, "too_close_to_tell": 3}, "on_each_pair's_order": {"agree": 0, "disagree": 0, "too_close_to_tell": 3}, "mean_difference": 0.0, "mean_absolute_difference_as_percent_of_the_mean_size": null, "mean_absolute_difference_in_changes_between_members_as_percent_of_their_mean_size": null}, "HSE06 against r²SCAN+rVV10": {"on_each_member's_sign": {"agree": 0, "disagree": 0, "too_close_to_tell": 3}, "on_each_pair's_order": {"agree": 0, "disagree": 0, "too_close_to_tell": 3}, "mean_difference": 0.0, "mean_absolute_difference_as_percent_of_the_mean_size": null, "mean_absolute_difference_in_changes_between_members_as_percent_of_their_mean_size": null}}}, {"quantity": "the polar phase's gap, in eV", "methods_and_checks": ["DFT, from structures that the learned potential PET-MAD proposed. Each semilocal functional has its own relaxations, and any other method is a single point on those of r²SCAN+rVV10. A film is a bulk cell, strained from its own composition's stress-free polar phase. The gap counts a defect's level. The nearest checks against measurements follow. The HSE06 gap, against a film of Hf0.5Zr0.5O2: 6% too high on 1 value (mark 10%). This met our marks."], "members": [{"member": "n = 0 (Hf16Zr16O64)", "r²SCAN+rVV10": 4.58, "r²SCAN": 4.58, "PBEsol": 4.03, "LDA": 4.06, "HSE06": 5.72}, {"member": "n = 1 (Zr16Hf15CaO63)", "r²SCAN+rVV10": 3.96, "r²SCAN": 4.03, "PBEsol": 3.56, "LDA": 3.53, "HSE06": 5.11}, {"member": "n = 2 (Hf15Zr15Ca2O62)", "r²SCAN+rVV10": 3.95, "r²SCAN": 4.02, "PBEsol": 3.55, "LDA": 3.52, "HSE06": 5.09}], "agreement": {"margin": 0.03, "all methods": {"on_each_member's_sign": {"agree": 3, "disagree": 0}, "on_each_pair's_order": {"agree": 2, "disagree": 0, "too_close_to_tell": 1}}, "r²SCAN against r²SCAN+rVV10": {"on_each_member's_sign": {"agree": 3, "disagree": 0}, "on_each_pair's_order": {"agree": 2, "disagree": 0, "too_close_to_tell": 1}, "mean_difference": 0.0467, "mean_absolute_difference_as_percent_of_the_mean_size": 1.1, "mean_absolute_difference_in_changes_between_members_as_percent_of_their_mean_size": 11.1}, "PBEsol against r²SCAN+rVV10": {"on_each_member's_sign": {"agree": 3, "disagree": 0}, "on_each_pair's_order": {"agree": 2, "disagree": 0, "too_close_to_tell": 1}, "mean_difference": -0.45, "mean_absolute_difference_as_percent_of_the_mean_size": 10.8, "mean_absolute_difference_in_changes_between_members_as_percent_of_their_mean_size": 23.8}, "LDA against r²SCAN+rVV10": {"on_each_member's_sign": {"agree": 3, "disagree": 0}, "on_each_pair's_order": {"agree": 2, "disagree": 0, "too_close_to_tell": 1}, "mean_difference": -0.46, "mean_absolute_difference_as_percent_of_the_mean_size": 11.0, "mean_absolute_difference_in_changes_between_members_as_percent_of_their_mean_size": 14.3}, "HSE06 against r²SCAN+rVV10": {"on_each_member's_sign": {"agree": 3, "disagree": 0}, "on_each_pair's_order": {"agree": 2, "disagree": 0, "too_close_to_tell": 1}, "mean_difference": 1.14, "mean_absolute_difference_as_percent_of_the_mean_size": 27.5, "mean_absolute_difference_in_changes_between_members_as_percent_of_their_mean_size": 1.6}}}, {"quantity": "the barrier to uniform reversal by the tetragonal structure, in meV per formula unit", "methods_and_checks": ["DFT, from structures that the learned potential PET-MAD proposed. Each semilocal functional has its own relaxations, and any other method is a single point on those of r²SCAN+rVV10. A film is a bulk cell, strained from its own composition's stress-free polar phase. A barrier is its top over the starting state, so it leaves out the larger climb from any lower structure on the way. Barriers have no measured values. The nearest checks against measurements follow, for r²SCAN+rVV10. The steepest slope of a uniform reversal's energy against its polarisation, on the route where it's least, against the coercive fields along c of (111) HfO2 films with Ce, Y or Zr: 7.7 times as large on 5 values (mark 50%). This missed our marks. Films switch by nuclei and moving walls."], "members": [{"member": "n = 0 (Hf16Zr16O64)", "r²SCAN+rVV10": 62.6, "r²SCAN": 61.4, "PBEsol": 59.5, "LDA": 57.6, "HSE06": 60.0}, {"member": "n = 1 (Zr16Hf15CaO63)", "r²SCAN+rVV10": 49.5, "r²SCAN": 49.0, "PBEsol": 47.2, "LDA": 44.0, "HSE06": 47.5}, {"member": "n = 2 (Hf15Zr15Ca2O62)", "r²SCAN+rVV10": 47.2, "r²SCAN": 47.1, "PBEsol": 44.5, "LDA": 40.9, "HSE06": 46.3}], "agreement": {"margin": 2.0, "all methods": {"on_each_member's_sign": {"agree": 3, "disagree": 0}, "on_each_pair's_order": {"agree": 2, "disagree": 0, "too_close_to_tell": 1}}, "r²SCAN against r²SCAN+rVV10": {"on_each_member's_sign": {"agree": 3, "disagree": 0}, "on_each_pair's_order": {"agree": 2, "disagree": 0, "too_close_to_tell": 1}, "mean_difference": -0.6, "mean_absolute_difference_as_percent_of_the_mean_size": 1.1, "mean_absolute_difference_in_changes_between_members_as_percent_of_their_mean_size": 7.1}, "PBEsol against r²SCAN+rVV10": {"on_each_member's_sign": {"agree": 3, "disagree": 0}, "on_each_pair's_order": {"agree": 3, "disagree": 0}, "mean_difference": -2.7, "mean_absolute_difference_as_percent_of_the_mean_size": 5.1, "mean_absolute_difference_in_changes_between_members_as_percent_of_their_mean_size": 5.2}, "LDA against r²SCAN+rVV10": {"on_each_member's_sign": {"agree": 3, "disagree": 0}, "on_each_pair's_order": {"agree": 3, "disagree": 0}, "mean_difference": -5.6, "mean_absolute_difference_as_percent_of_the_mean_size": 10.5, "mean_absolute_difference_in_changes_between_members_as_percent_of_their_mean_size": 8.4}, "HSE06 against r²SCAN+rVV10": {"on_each_member's_sign": {"agree": 3, "disagree": 0}, "on_each_pair's_order": {"agree": 2, "disagree": 0, "too_close_to_tell": 1}, "mean_difference": -1.83, "mean_absolute_difference_as_percent_of_the_mean_size": 3.5, "mean_absolute_difference_in_changes_between_members_as_percent_of_their_mean_size": 11.0}}}, {"quantity": "the barrier to uniform reversal across the cation planes, in meV per formula unit", "methods_and_checks": ["DFT, from structures that the learned potential PET-MAD proposed. Each semilocal functional has its own relaxations, and any other method is a single point on those of r²SCAN+rVV10. A film is a bulk cell, strained from its own composition's stress-free polar phase. A barrier is its top over the starting state, so it leaves out the larger climb from any lower structure on the way. Barriers have no measured values. The nearest checks against measurements follow, for r²SCAN+rVV10. The steepest slope of a uniform reversal's energy against its polarisation, on the route where it's least, against the coercive fields along c of (111) HfO2 films with Ce, Y or Zr: 7.7 times as large on 5 values (mark 50%). This missed our marks. Films switch by nuclei and moving walls."], "members": [{"member": "n = 0 (Hf16Zr16O64)", "r²SCAN+rVV10": 151.6, "r²SCAN": 164.3, "PBEsol": 155.5, "LDA": 154.0, "HSE06": 182.9}, {"member": "n = 1 (Zr16Hf15CaO63)", "r²SCAN+rVV10": 151.6, "r²SCAN": 162.4, "PBEsol": 152.7, "LDA": 153.1, "HSE06": 178.7}, {"member": "n = 2 (Hf15Zr15Ca2O62)", "r²SCAN+rVV10": 144.4, "r²SCAN": 152.9, "PBEsol": 144.3, "LDA": 145.5, "HSE06": 167.7}], "agreement": {"margin": 2.0, "all methods": {"on_each_member's_sign": {"agree": 3, "disagree": 0}, "on_each_pair's_order": {"agree": 2, "disagree": 0, "too_close_to_tell": 1}}, "r²SCAN against r²SCAN+rVV10": {"on_each_member's_sign": {"agree": 3, "disagree": 0}, "on_each_pair's_order": {"agree": 2, "disagree": 0, "too_close_to_tell": 1}, "mean_difference": 10.7, "mean_absolute_difference_as_percent_of_the_mean_size": 7.1, "mean_absolute_difference_in_changes_between_members_as_percent_of_their_mean_size": 58.3}, "PBEsol against r²SCAN+rVV10": {"on_each_member's_sign": {"agree": 3, "disagree": 0}, "on_each_pair's_order": {"agree": 2, "disagree": 0, "too_close_to_tell": 1}, "mean_difference": 1.63, "mean_absolute_difference_as_percent_of_the_mean_size": 1.1, "mean_absolute_difference_in_changes_between_members_as_percent_of_their_mean_size": 55.6}, "LDA against r²SCAN+rVV10": {"on_each_member's_sign": {"agree": 3, "disagree": 0}, "on_each_pair's_order": {"agree": 2, "disagree": 0, "too_close_to_tell": 1}, "mean_difference": 1.67, "mean_absolute_difference_as_percent_of_the_mean_size": 1.1, "mean_absolute_difference_in_changes_between_members_as_percent_of_their_mean_size": 18.1}, "HSE06 against r²SCAN+rVV10": {"on_each_member's_sign": {"agree": 3, "disagree": 0}, "on_each_pair's_order": {"agree": 2, "disagree": 0, "too_close_to_tell": 1}, "mean_difference": 27.2, "mean_absolute_difference_as_percent_of_the_mean_size": 18.3, "mean_absolute_difference_in_changes_between_members_as_percent_of_their_mean_size": 111.1}}}, {"quantity": "the barrier on the lowest free path found, in meV per formula unit", "methods_and_checks": ["DFT, from structures that the learned potential PET-MAD proposed. Each semilocal functional has its own relaxations, and any other method is a single point on those of r²SCAN+rVV10. A film is a bulk cell, strained from its own composition's stress-free polar phase. A barrier is its top over the starting state, so it leaves out the larger climb from any lower structure on the way. On a free path the rows of atoms needn't reverse in step, so its barrier depends on the cell's size. The main method is r²SCAN+rVV10. The other methods have only the saddle that is highest in the main one. Barriers have no measured values. The nearest checks against measurements follow, for r²SCAN+rVV10. The steepest slope of a uniform reversal's energy against its polarisation, on the route where it's least, against the coercive fields along c of (111) HfO2 films with Ce, Y or Zr: 7.7 times as large on 5 values (mark 50%). This missed our marks. Films switch by nuclei and moving walls."], "members": [{"member": "n = 0 (Hf16Zr16O64)", "r²SCAN+rVV10": 57.8, "r²SCAN": 62.1, "PBEsol": 57.2, "LDA": 57.0}, {"member": "n = 1 (Zr16Hf15CaO63)", "r²SCAN+rVV10": 44.3, "r²SCAN": 44.6, "PBEsol": 42.3, "LDA": 37.5, "HSE06": 43.0}, {"member": "n = 2 (Hf15Zr15Ca2O62)", "r²SCAN+rVV10": 28.2, "r²SCAN": 33.1, "PBEsol": 29.7, "LDA": 28.2, "HSE06": 38.3}]}, {"quantity": "the polarisation that reverses by the tetragonal structure, in μC/cm²", "methods_and_checks": ["DFT, from structures that the learned potential PET-MAD proposed. Each semilocal functional has its own relaxations, and any other method is a single point on those of r²SCAN+rVV10. A film is a bulk cell, strained from its own composition's stress-free polar phase. The nearest checks against measurements follow, for r²SCAN+rVV10. The polarisation by the tetragonal route, against spontaneous ones inferred from Y-doped HfO2 films: 12% off on 3 values (mark 20%). This met our marks. That polarisation, against √3 times the remanent one of (111) HfO2 films with Ce, Y or Zr: 2.1 times as large on 5 values (mark 20%); the changes are 46% off; 2 of 2 go the right way. This missed our marks. A remanent value counts only the part of a film that is polar and switches."], "members": [{"member": "n = 0 (Hf16Zr16O64)", "r²SCAN+rVV10": 53.8, "r²SCAN": 52.0, "PBEsol": 54.5, "LDA": 56.6}, {"member": "n = 1 (Zr16Hf15CaO63)", "r²SCAN+rVV10": 48.8, "r²SCAN": 47.3, "PBEsol": 49.6, "LDA": 51.3}, {"member": "n = 2 (Hf15Zr15Ca2O62)", "r²SCAN+rVV10": 43.6, "r²SCAN": 42.4, "PBEsol": 44.6, "LDA": 45.6}], "agreement": {"margin": 0.3, "all methods": {"on_each_member's_sign": {"agree": 3, "disagree": 0}, "on_each_pair's_order": {"agree": 3, "disagree": 0}}, "r²SCAN against r²SCAN+rVV10": {"on_each_member's_sign": {"agree": 3, "disagree": 0}, "on_each_pair's_order": {"agree": 3, "disagree": 0}, "mean_difference": -1.5, "mean_absolute_difference_as_percent_of_the_mean_size": 3.1, "mean_absolute_difference_in_changes_between_members_as_percent_of_their_mean_size": 5.9}, "PBEsol against r²SCAN+rVV10": {"on_each_member's_sign": {"agree": 3, "disagree": 0}, "on_each_pair's_order": {"agree": 3, "disagree": 0}, "mean_difference": 0.833, "mean_absolute_difference_as_percent_of_the_mean_size": 1.7, "mean_absolute_difference_in_changes_between_members_as_percent_of_their_mean_size": 2.9}, "LDA against r²SCAN+rVV10": {"on_each_member's_sign": {"agree": 3, "disagree": 0}, "on_each_pair's_order": {"agree": 3, "disagree": 0}, "mean_difference": 2.43, "mean_absolute_difference_as_percent_of_the_mean_size": 5.0, "mean_absolute_difference_in_changes_between_members_as_percent_of_their_mean_size": 7.8}}}, {"quantity": "the polarisation that reverses across the cation planes, in μC/cm²", "methods_and_checks": ["DFT, from structures that the learned potential PET-MAD proposed. Each semilocal functional has its own relaxations, and any other method is a single point on those of r²SCAN+rVV10. A film is a bulk cell, strained from its own composition's stress-free polar phase. The nearest checks against measurements follow, for r²SCAN+rVV10. The polarisation by the tetragonal route, against spontaneous ones inferred from Y-doped HfO2 films: 12% off on 3 values (mark 20%). This met our marks. That polarisation, against √3 times the remanent one of (111) HfO2 films with Ce, Y or Zr: 2.1 times as large on 5 values (mark 20%); the changes are 46% off; 2 of 2 go the right way. This missed our marks. A remanent value counts only the part of a film that is polar and switches."], "members": [{"member": "n = 0 (Hf16Zr16O64)", "r²SCAN+rVV10": 67.3, "r²SCAN": 68.5, "PBEsol": 66.9, "LDA": 66.8}, {"member": "n = 1 (Zr16Hf15CaO63)", "r²SCAN+rVV10": 66.0, "r²SCAN": 67.1, "PBEsol": 65.7, "LDA": 65.8}, {"member": "n = 2 (Hf15Zr15Ca2O62)", "r²SCAN+rVV10": 64.2, "r²SCAN": 65.0, "PBEsol": 63.9, "LDA": 64.3}], "agreement": {"margin": 0.3, "all methods": {"on_each_member's_sign": {"agree": 3, "disagree": 0}, "on_each_pair's_order": {"agree": 3, "disagree": 0}}, "r²SCAN against r²SCAN+rVV10": {"on_each_member's_sign": {"agree": 3, "disagree": 0}, "on_each_pair's_order": {"agree": 3, "disagree": 0}, "mean_difference": 1.03, "mean_absolute_difference_as_percent_of_the_mean_size": 1.6, "mean_absolute_difference_in_changes_between_members_as_percent_of_their_mean_size": 12.9}, "PBEsol against r²SCAN+rVV10": {"on_each_member's_sign": {"agree": 3, "disagree": 0}, "on_each_pair's_order": {"agree": 3, "disagree": 0}, "mean_difference": -0.333, "mean_absolute_difference_as_percent_of_the_mean_size": 0.5, "mean_absolute_difference_in_changes_between_members_as_percent_of_their_mean_size": 3.2}, "LDA against r²SCAN+rVV10": {"on_each_member's_sign": {"agree": 3, "disagree": 0}, "on_each_pair's_order": {"agree": 3, "disagree": 0}, "mean_difference": -0.2, "mean_absolute_difference_as_percent_of_the_mean_size": 0.4, "mean_absolute_difference_in_changes_between_members_as_percent_of_their_mean_size": 19.4}}}]}